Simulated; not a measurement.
{"series": "Guests making the same hops into vacancies of amorphous TiB₂, in which only the guest changes", "guest": "B", "host": "amorphous TiB₂", "what": "One B atom on a site of Ti, hopping into a vacancy of that site's element beside it. A real glass needn't diffuse by vacancies, which can close up, above all when it's warm.", "method": "Plane-wave PAW DFT in our DFT code, in neutral cells at the host's own lattice, with a Gaussian smearing of 0.1 eV and no vibrational terms. r²SCAN relaxed the atoms to about 0.025 eV/Å, and ran climbing-image elastic bands to 0.06, at the one k-point (¼, ¼, ¼) and without the program's default test that a top has only one unstable direction. Its energies are single points with a search for lower electronic states, on a shifted 2×2×2 mesh, with a smooth cutoff centred on 510 eV, and are extrapolated to no smearing. PBEsol and RPBE have the same structures, scaled to the host's volume in that functional, with no relaxation or search of their own, so a very low barrier can come out negative. They start from r²SCAN's state, or for a foreign guest from V to Ni afresh, with a moment on it.", "search": "The learned potential PET-MAD-S 1.6 tried 24 random vacancies, each with up to three of its nearest like atoms. 24 stayed open at both ends of a hop with a barrier, and each took its easiest such hop. r²SCAN ran 12 of them for the host's own atom, and these are among those that it confirmed. So they aren't a fair sample of all its sites, and probably favour that atom over a guest. A guest starts from that atom's band. The potential also relaxed three bowed paths for it, and r²SCAN ran the lowest that went another way, if that was about as low. Other neighbours' hops, and the vacancy's way back round the guest, weren't tried.", "definitions": "The substitution energy is that of exchanging a host atom for the guest, with both elements as reservoirs. It and the binding count from any lower state to which the host relaxed once its atom was put back (host_settled_by_eV). A vacancy's formation energy is against its own element too. The binding is positive where the guest makes the vacancy cheaper to form. The barrier is the path's top over its start. The activation over the host's own atom is the guest's barrier, less that atom's on the same hop and less the binding. An element's reference is its crystal, relaxed in each functional: α-rhombohedral B; hexagonal close-packed Ti. A rate is (kT/h) exp(−barrier/kT), with that prefactor assumed, for a guest that is already at the start. It ignores the hop back, and so is no rate of diffusion. Neighbours lie within 0.45 Å of the sum of the two covalent radii. Charges and volumes are Bader's, and are null where the program warned of unstable basins at or beside the guest, and for Be, whose charges proved erratic. Moments are Hirshfeld's, and in a host that is otherwise no magnet a small one on the cell alone may be an artefact. atoms_near lists those within 3.6 Å of the guest, by their x, y and z from it in Å. band is at the one k-point, and gives each image's distance of the guest from its start in Å, and its energy in eV. Of the other bands, an unfinished one was usually stopped as too high, so its top is no saddle, and one to no well ends under 0.05 eV below its top. band's_warnings are the program's own codes. estimated_change_at_a_relaxed_volume_eV comes from the pressures and the bulk modulus, and isn't included in any value.", "lab_check": "This sort of host hasn't been checked. In metallic glasses, changes between guests in the main method's mean activation over the host's own atom missed those in measured activation energies of diffusion by 105% of their size.", "known_errors": "Sites differ, and one guest's barriers in one host scatter by a median 60% of their mean. A missed path leaves a barrier too high. Twice as many bowed paths from another seed moved 48 barriers by a mean of 0.000 eV (0.0% of their mean size). Going from the one k-point to the mesh moved 1309 barriers of voids and vacancies by a mean of 0.05 eV (5% of their mean size), and a 3×3×3 mesh then moved 16 voids' barriers by a mean of 0.02 eV (1% of their mean size). VASP's r²SCAN, on the same structures, differed from 23 barriers by a mean of 0.005 eV (0.5% of their mean size). The test of a top's order left 13 voids' barriers unchanged, 12 of them in metallic glasses. Three more, in trial cells of nitrides, gave no comparison, as the repeat found a lower start. No larger cell was tried.", "the_host": {"cells": "3 periodic cells with no surface, chosen from four or five for a low energy and no strong Bragg peak, though so small a cell can be partly ordered or demixed. Learned potentials quenched them from the melt (NEP89, under 1 GPa, at about 100 and 500 K/ps). The learned PET-MAD-S 1.6 annealed each briefly and kept whichever of 450 or more local disturbances, swaps of unlike atoms among them, lowered it, and r²SCAN relaxed it to about zero stress. Such a glass can still settle further, and a deposited film can be more porous, less pure or crystalline.", "atoms_in_a_cell": {"B": 80, "Ti": 40}, "in_r²SCAN_without_spin": {"density_g_cm3": 4.17, "one_cell's_rough_bulk_modulus_GPa": 210, "states_at_the_Fermi_level_per_eV_and_atom": 0.28, "mean_Bader_charges_e": {"B": -0.72, "Ti": 1.43}}}, "over_the_hops": {"on_Ti_sites": {"substitution_energy_eV": {"count": 4, "mean": {"r²SCAN": 3.68, "PBEsol": 3.65, "RPBE": 3.43}, "r²SCAN's_range": [3.27, 4.33], "r²SCAN's_standard_error": 0.24, "methods'_agreement_beyond_0.05_eV": {"on_each_member's_sign": {"agree": 4, "disagree": 0}, "on_each_pair's_order": {"agree": 6, "disagree": 0}}}, "binding_to_the_vacancy_eV": {"count": 2, "mean": {"r²SCAN": 0.07, "PBEsol": 0.09, "RPBE": 0.04}, "r²SCAN's_range": [-0.34, 0.48], "r²SCAN's_standard_error": 0.41, "methods'_agreement_beyond_0.05_eV": {"on_each_member's_sign": {"agree": 2, "disagree": 0}, "on_each_pair's_order": {"agree": 1, "disagree": 0}}}, "barrier_eV": {"count": 4, "mean": {"r²SCAN": 0.79, "PBEsol": 0.72, "RPBE": 0.72}, "r²SCAN's_range": [0.43, 1.28], "r²SCAN's_standard_error": 0.18, "methods'_agreement_beyond_0.05_eV": {"on_each_member's_sign": {"agree": 4, "disagree": 0}, "on_each_pair's_order": {"agree": 5, "disagree": 1}}}, "activation_over_the_host's_own_atom_eV": {"count": 2, "mean": {"r²SCAN": -0.83, "PBEsol": -1.0, "RPBE": -0.83}, "r²SCAN's_range": [-0.93, -0.72], "r²SCAN's_standard_error": 0.11, "methods'_agreement_beyond_0.05_eV": {"on_each_member's_sign": {"agree": 2, "disagree": 0}, "on_each_pair's_order": {"agree": 1, "disagree": 0}}}}}, "hops": [{"hop": 1, "cell": 2, "between_sites_of": "Ti", "left_the_site": "With no vacancy beside it, the guest slid 1.3 Å off the site.", "doubts": ["Some of these results are doubtful; see the notes after them."], "barrier_eV": {"r²SCAN": 0.43, "PBEsol": 0.33, "RPBE": 0.36}, "end_over_start_eV": {"r²SCAN": 0.29, "PBEsol": 0.25, "RPBE": 0.23}, "substitution_energy_eV": {"r²SCAN": 3.68, "PBEsol": 3.71, "RPBE": 3.43}, "binding_to_the_vacancy_eV": {"r²SCAN": -0.34, "PBEsol": -0.31, "RPBE": -0.4}, "activation_over_the_host's_own_atom_eV": {"r²SCAN": -0.93, "PBEsol": -1.06, "RPBE": -0.88}, "barrier_of_the_host's_own_atom_eV": {"r²SCAN": 1.7, "PBEsol": 1.71, "RPBE": 1.64}, "vacancy's_formation_energy_with_no_guest_eV": {"r²SCAN": 2.41, "PBEsol": 2.81, "RPBE": 2.27}, "barrier_in_VASP_on_the_same_structures_eV": {"r²SCAN": 0.43}, "log10_of_the_hop's_rate_per_s": {"100 °C": {"r²SCAN": 7.1, "PBEsol": 8.4, "RPBE": 8.1, "spread": 1.3}, "400 °C": {"r²SCAN": 10.0, "PBEsol": 10.7, "RPBE": 10.5, "spread": 0.7}}, "in_r²SCAN": {"with_no_vacancy": {"distance_from_the_site_Å": 1.3, "neighbours": {"B": {"count": 3, "shortest_Å": 1.64, "mean_Å": 1.69}, "Ti": {"count": 3, "shortest_Å": 2.21, "mean_Å": 2.27}}, "charge_e": -0.6, "volume_Å³": 9.1, "moment_μB": 0.0, "cell's_moment_μB": 0.3}, "at_the_start": {"neighbours": {"B": {"count": 4, "shortest_Å": 1.76, "mean_Å": 1.83}, "Ti": {"count": 2, "shortest_Å": 2.42, "mean_Å": 2.62}}, "charge_e": 0.05, "volume_Å³": 9.1, "moment_μB": 0.0, "atoms_near": "B 0.41 1.59 0.63; B -0.75 0.30 -1.57; B -0.02 -1.57 0.94; B 1.78 0.56 0.67; B -1.10 1.80 -0.44; Ti 0.28 -0.04 2.40; B 0.92 -2.61 -0.05; Ti -1.35 -2.40 -0.59; B 2.84 -0.35 -0.41; B 2.00 2.18 0.02; B -1.98 -0.94 -2.11; B -2.68 1.61 0.33; B -1.69 -2.10 1.70; Ti 2.34 -1.58 1.62; B 2.51 -2.01 -0.64; Ti -1.27 2.31 1.96; B -0.66 1.45 -3.07; B 3.11 1.24 -1.18; Ti 1.46 1.78 -2.75; B -3.29 -1.14 -0.91"}, "at_the_top": {"neighbours": {"B": {"count": 3, "shortest_Å": 1.66, "mean_Å": 1.74}, "Ti": {"count": 3, "shortest_Å": 2.22, "mean_Å": 2.59}}, "charge_e": -0.26, "volume_Å³": 10.2, "moment_μB": 0.0, "atoms_near": "B -0.36 -1.40 0.82; B 0.07 1.75 0.14; B 1.54 0.84 0.38; Ti 0.11 0.28 2.20; B 0.63 -2.31 -0.35; B -1.10 0.76 -2.06; B 2.60 -0.08 -0.74; B -1.44 2.15 -0.88; Ti 2.07 -1.29 1.27; Ti -1.64 -2.10 -0.91; B 2.22 -1.72 -0.98; B 1.69 2.44 -0.34; B -2.04 -1.88 1.35; B -2.23 -0.62 -2.45; Ti -1.54 2.59 1.59; B -0.99 -1.75 2.86; B 2.81 1.52 -1.54; B -2.98 1.93 -0.02"}, "moving_most_across_the_top": "the guest", "at_the_end": {"neighbours": {"B": {"count": 3, "shortest_Å": 1.72, "mean_Å": 1.74}, "Ti": {"count": 2, "shortest_Å": 2.18, "mean_Å": 2.32}}, "charge_e": -0.46, "volume_Å³": 10.8, "moment_μB": 0.0, "cell's_moment_μB": 0.7}, "jump_Å": 1.13, "neighbours_left_behind": 3, "other_atoms_that_moved_over_1_Å": [], "band": [[0.0, 0.0], [0.5, 0.42], [0.8, 0.15], [1.0, -0.66], [0.9, 0.0], [1.1, 0.21], [1.2, 0.27], [1.1, 0.33]], "band's_warnings": ["neb_end_point"], "moved_with_spin": false, "rise_in_the_cell's_pressure_from_start_to_top_GPa": 0.18, "estimated_change_at_a_relaxed_volume_eV": {"barrier": 0.01}}, "notes_on_the_results": {"doubts": ["Between its ends the band dips 0.7 eV below both, so the barrier isn't that of leaving the lowest state on the way.", "At the end, the guest lies over 1 Å from its place in the hop of the host's own atom."]}}, {"hop": 2, "cell": 2, "between_sites_of": "Ti", "left_the_site": "With no vacancy beside it, the guest slid 1.0 Å off the site.", "no_binding": "The guest's places with and without the vacancy are 1.3 Å apart, so the difference between two sites might count as binding.", "doubts": ["At the start, the guest lies over 1 Å from its place in the hop of the host's own atom.", "Some of these results are doubtful; see the notes after them."], "barrier_eV": {"r²SCAN": 0.76, "PBEsol": 0.68, "RPBE": 0.74}, "end_over_start_eV": {"r²SCAN": 0.08, "PBEsol": -0.12, "RPBE": 0.1}, "substitution_energy_eV": {"r²SCAN": 3.42, "PBEsol": 3.35, "RPBE": 3.18}, "barrier_of_the_host's_own_atom_eV": {"r²SCAN": 1.49, "PBEsol": 1.47, "RPBE": 1.5}, "vacancy's_formation_energy_with_no_guest_eV": {"r²SCAN": 3.32, "PBEsol": 3.61, "RPBE": 3.05}, "log10_of_the_hop's_rate_per_s": {"100 °C": {"r²SCAN": 2.6, "PBEsol": 3.7, "RPBE": 2.9, "spread": 1.1}, "400 °C": {"r²SCAN": 7.5, "PBEsol": 8.0, "RPBE": 7.6, "spread": 0.5}}, "in_r²SCAN": {"with_no_vacancy": {"distance_from_the_site_Å": 1.0, "neighbours": {"B": {"count": 4, "shortest_Å": 1.66, "mean_Å": 1.73}, "Ti": {"count": 3, "shortest_Å": 2.39, "mean_Å": 2.45}}, "charge_e": -0.35, "volume_Å³": 9.0, "moment_μB": 0.0}, "at_the_start": {"neighbours": {"B": {"count": 4, "shortest_Å": 1.71, "mean_Å": 1.73}, "Ti": {"count": 3, "shortest_Å": 2.36, "mean_Å": 2.51}}, "charge_e": -0.36, "volume_Å³": 10.3, "moment_μB": 0.0, "atoms_near": "B 0.14 -1.58 -0.64; B 1.48 -0.09 0.88; B 1.02 1.40 0.09; B -0.62 1.65 0.06; Ti -1.52 -0.51 -1.73; Ti 1.90 -0.11 -1.42; Ti 0.61 1.44 2.33; B 0.22 -1.45 -2.56; B -1.65 2.01 1.46; B 0.82 -0.82 2.80; B 3.00 -0.68 0.51; B 0.13 -3.21 -0.22; B -0.66 -2.66 -1.74; Ti -2.15 -2.46 0.13; Ti -2.84 1.61 -0.43; B 2.47 -0.18 2.29"}, "at_the_top": {"neighbours": {"B": {"count": 3, "shortest_Å": 1.69, "mean_Å": 1.77}, "Ti": {"count": 3, "shortest_Å": 2.69, "mean_Å": 2.73}}, "charge_e": -0.25, "volume_Å³": 11.3, "moment_μB": 0.0, "atoms_near": "B 1.58 0.56 0.15; B 0.28 -1.00 -1.37; B 0.76 -0.16 1.74; B 0.97 1.95 -0.64; B -0.61 2.33 -0.65; Ti -1.37 0.26 -2.30; Ti -2.00 -1.78 -0.58; Ti 0.67 2.15 1.59; B 0.21 -2.63 -1.01; Ti 1.95 0.59 -2.14; B 2.60 0.52 1.49; B 3.11 0.04 -0.27; B -1.61 2.67 0.74; B -0.59 -1.99 -2.47; Ti -1.41 -1.64 2.40; B 0.31 -0.71 -3.19; B -0.16 0.84 3.21; B 0.77 -1.61 2.81; B -3.16 -0.43 1.35"}, "moving_most_across_the_top": "the guest", "at_the_end": {"neighbours": {"B": {"count": 4, "shortest_Å": 1.73, "mean_Å": 1.87}, "Ti": {"count": 2, "shortest_Å": 2.34, "mean_Å": 2.42}}, "charge_e": -0.41, "volume_Å³": 11.7, "moment_μB": 0.0, "cell's_moment_μB": 0.4}, "jump_Å": 2.03, "neighbours_left_behind": 5, "other_atoms_that_moved_over_1_Å": [], "band": [[0.0, 0.0], [0.1, 0.03], [0.3, 0.16], [0.7, 0.53], [1.0, 0.78], [1.3, 0.56], [1.6, 0.27], [1.9, 0.02], [2.0, 0.0], [2.0, 0.06], [2.0, 0.05]], "band's_warnings": ["neb_end_point"], "other_bands'_tops_eV": ["0.78"], "moved_with_spin": false, "rise_in_the_cell's_pressure_from_start_to_top_GPa": -0.73, "estimated_change_at_a_relaxed_volume_eV": {"barrier": -0.01}}, "notes_on_the_results": {"doubts": ["At the end, the guest lies over 1 Å from its place in the hop of the host's own atom."]}}, {"hop": 3, "cell": 3, "between_sites_of": "Ti", "left_the_site": "With no vacancy beside it, the guest slid 1.2 Å off the site.", "doubts": ["At the start, the guest lies over 1 Å from its place in the hop of the host's own atom.", "Some of these results are doubtful; see the notes after them."], "barrier_eV": {"r²SCAN": 1.28, "PBEsol": 1.07, "RPBE": 1.16}, "end_over_start_eV": {"r²SCAN": 1.28, "PBEsol": 1.09, "RPBE": 1.17}, "substitution_energy_eV": {"r²SCAN": 3.27, "PBEsol": 3.3, "RPBE": 3.07}, "binding_to_the_vacancy_eV": {"r²SCAN": 0.48, "PBEsol": 0.5, "RPBE": 0.47}, "activation_over_the_host's_own_atom_eV": {"r²SCAN": -0.72, "PBEsol": -0.94, "RPBE": -0.77}, "barrier_of_the_host's_own_atom_eV": {"r²SCAN": 1.51, "PBEsol": 1.51, "RPBE": 1.46}, "vacancy's_formation_energy_with_no_guest_eV": {"r²SCAN": 3.97, "PBEsol": 4.35, "RPBE": 3.72}, "log10_of_the_hop's_rate_per_s": {"100 °C": {"r²SCAN": -4.3, "PBEsol": -1.6, "RPBE": -2.8, "spread": 2.7}, "400 °C": {"r²SCAN": 3.6, "PBEsol": 5.1, "RPBE": 4.4, "spread": 1.5}}, "in_r²SCAN": {"with_no_vacancy": {"distance_from_the_site_Å": 1.2, "neighbours": {"B": {"count": 4, "shortest_Å": 1.7, "mean_Å": 1.8}, "Ti": {"count": 3, "shortest_Å": 2.25, "mean_Å": 2.39}}, "charge_e": -0.36, "volume_Å³": 9.4, "moment_μB": 0.0}, "at_the_start": {"neighbours": {"B": {"count": 4, "shortest_Å": 1.71, "mean_Å": 1.79}, "Ti": {"count": 2, "shortest_Å": 2.24, "mean_Å": 2.25}}, "charge_e": -0.44, "volume_Å³": 10.0, "moment_μB": 0.0, "atoms_near": "B 0.44 0.91 1.38; B 0.42 -0.74 -1.57; B -0.44 -0.56 1.64; B 0.11 0.97 -1.58; Ti 2.09 0.66 -0.46; Ti 0.46 -2.20 0.27; B 1.27 0.28 -2.72; B -1.09 1.93 -2.06; B -2.15 2.18 -0.73; Ti -1.34 -2.22 -1.83; Ti 2.07 -0.40 2.39; B 2.71 -1.60 0.53; B 1.61 2.03 1.93; B -3.06 0.80 -0.81; B -1.98 0.26 2.63; B 0.58 -2.12 2.50; B 0.02 2.45 2.26; B -3.29 -0.77 -0.38; B -1.65 2.01 2.48"}, "at_the_top": {"neighbours": {"B": {"count": 4, "shortest_Å": 1.68, "mean_Å": 1.79}, "Ti": {"count": 3, "shortest_Å": 2.61, "mean_Å": 2.67}}, "charge_e": -0.08, "volume_Å³": 10.3, "moment_μB": 0.0, "atoms_near": "B -0.72 -0.31 -1.49; B -1.72 -0.11 -0.06; B 0.43 -1.37 -0.98; B -1.28 1.26 0.89; Ti -1.41 1.80 -1.25; Ti 2.25 -1.40 0.27; B 0.81 -1.32 2.26; Ti 1.60 0.39 -2.19; B -2.71 -1.43 -0.16; B 0.52 0.27 3.03; B 2.95 1.04 -0.10; B 0.83 2.49 -1.85; B 2.05 2.40 -0.61; B -1.00 0.40 -3.04; Ti 0.27 3.18 0.50; B 1.71 -1.90 -2.06; B -2.28 0.77 2.22; B 2.33 2.07 1.09; B 1.37 1.73 2.46; B 2.07 -0.22 2.58; B -1.14 -0.25 3.13; B 0.88 -3.05 -1.06"}, "moving_most_across_the_top": "the guest", "at_the_end": {"neighbours": {"B": {"count": 4, "shortest_Å": 1.67, "mean_Å": 1.77}, "Ti": {"count": 3, "shortest_Å": 2.54, "mean_Å": 2.67}}, "charge_e": -0.08, "volume_Å³": 10.2, "moment_μB": 0.0}, "jump_Å": 2.42, "neighbours_left_behind": 4, "other_atoms_that_moved_over_1_Å": [], "band": [[0.0, 0.0], [0.3, 0.42], [0.9, 0.67], [1.4, 0.31], [1.7, 0.64], [2.3, 1.29], [2.4, 1.28]], "other_bands'_tops_eV": ["1.29 (to no well)"], "moved_with_spin": false, "rise_in_the_cell's_pressure_from_start_to_top_GPa": -0.32, "estimated_change_at_a_relaxed_volume_eV": {"barrier": -0.01}}, "notes_on_the_results": {"doubts": ["The end lies under 0.05 eV below the top, on the band or in the single points, so the guest may fall straight back."]}}, {"hop": 4, "cell": 3, "between_sites_of": "Ti", "no_binding": "The guest's places with and without the vacancy are 1.5 Å apart, so the difference between two sites might count as binding.", "doubts": ["At the start, the guest lies over 1 Å from its place in the hop of the host's own atom.", "Some of these results are doubtful; see the notes after them."], "barrier_eV": {"r²SCAN": 0.68, "PBEsol": 0.8, "RPBE": 0.64}, "end_over_start_eV": {"r²SCAN": -0.67, "PBEsol": -0.46, "RPBE": -0.6}, "substitution_energy_eV": {"r²SCAN": 4.33, "PBEsol": 4.24, "RPBE": 4.06}, "barrier_of_the_host's_own_atom_eV": {"r²SCAN": 2.16, "PBEsol": 2.25, "RPBE": 2.08}, "vacancy's_formation_energy_with_no_guest_eV": {"r²SCAN": 3.67, "PBEsol": 3.9, "RPBE": 3.43}, "log10_of_the_hop's_rate_per_s": {"100 °C": {"r²SCAN": 3.6, "PBEsol": 2.1, "RPBE": 4.2, "spread": 2.1}, "400 °C": {"r²SCAN": 8.0, "PBEsol": 7.2, "RPBE": 8.3, "spread": 1.1}}, "in_r²SCAN": {"with_no_vacancy": {"distance_from_the_site_Å": 1.0, "neighbours": {"B": {"count": 4, "shortest_Å": 1.82, "mean_Å": 1.87}, "Ti": {"count": 3, "shortest_Å": 2.22, "mean_Å": 2.45}}, "charge_e": -0.31, "volume_Å³": 9.4, "moment_μB": 0.0}, "at_the_start": {"neighbours": {"B": {"count": 4, "shortest_Å": 1.83, "mean_Å": 1.9}, "Ti": {"count": 2, "shortest_Å": 2.32, "mean_Å": 2.52}}, "charge_e": -0.09, "volume_Å³": 10.0, "moment_μB": 0.0, "atoms_near": "B -1.59 0.71 0.56; B -0.14 -1.70 0.76; B -1.29 0.78 -1.17; B 1.71 0.60 -0.85; Ti 1.98 -0.67 1.02; Ti -1.00 -0.43 2.49; B -1.51 2.31 0.10; B -0.60 -2.79 -0.47; B -1.38 -0.41 -2.55; Ti -2.59 -1.37 -0.39; B 1.19 0.74 2.69; B 1.74 2.35 -0.84; Ti 0.46 1.58 -2.77; B -3.03 0.23 1.33; B 0.42 -2.32 2.39; B 0.19 -0.89 -3.27"}, "at_the_top": {"neighbours": {"B": {"count": 5, "shortest_Å": 1.65, "mean_Å": 1.84}, "Ti": {"count": 2, "shortest_Å": 2.6, "mean_Å": 2.65}}, "charge_e": -0.01, "volume_Å³": 9.0, "moment_μB": 0.0, "atoms_near": "B 1.25 0.59 -0.89; B -1.75 0.00 0.13; B 1.26 -1.15 -0.80; B -1.05 1.57 0.22; B -0.01 1.59 -1.21; Ti 1.14 2.21 0.76; B 1.32 0.23 2.33; Ti -0.20 -0.34 -2.68; B -2.24 -1.15 -1.19; B -2.41 -1.40 0.59; B 2.27 -0.25 -1.92; Ti 2.96 0.10 0.44; Ti 1.23 -2.54 1.11; B 0.47 -1.20 2.80; Ti -2.25 1.18 -1.84; B -1.06 3.00 1.24; B -0.46 2.08 -2.80"}, "moving_most_across_the_top": "the guest", "at_the_end": {"neighbours": {"B": {"count": 4, "shortest_Å": 1.71, "mean_Å": 1.79}, "Ti": {"count": 3, "shortest_Å": 2.27, "mean_Å": 2.4}}, "charge_e": -0.33, "volume_Å³": 9.5, "moment_μB": 0.0}, "jump_Å": 2.28, "neighbours_left_behind": 4, "other_atoms_that_moved_over_1_Å": [], "band": [[0.0, 0.0], [0.5, 0.17], [0.9, 0.4], [1.4, 0.62], [1.9, 0.33], [2.0, 0.48], [2.0, 0.75], [2.1, 0.35], [2.2, -0.02], [2.3, -0.43], [2.3, -0.58]], "other_bands'_tops_eV": ["0.80"], "moved_with_spin": false, "rise_in_the_cell's_pressure_from_start_to_top_GPa": 0.68, "estimated_change_at_a_relaxed_volume_eV": {"barrier": 0.03}}, "notes_on_the_results": {"doubts": ["At the end, the guest lies over 1 Å from its place in the hop of the host's own atom."]}}], "run_times": ["r²SCAN relaxations and elastic bands in our DFT code, for a hop into a vacancy, 4 runs (119 atoms): 24 to 36 s each on one H200.", "searches for lower electronic states, and single points in r²SCAN, PBEsol and RPBE, in our DFT code, 6 runs (119 to 120 atoms): 23 to 74 s each on one H200.", "a search for paths on the learned potential PET-MAD-S 1.6, 4 runs (119 atoms): 117 to 911 s each on 4 vCPUs (AMD EPYC).", "r²SCAN relaxations and elastic bands in our DFT code, for a hop into a vacancy, 4 runs (119 atoms): 38 to 100 s each on one H100.", "searches for lower electronic states, and single points in r²SCAN, PBEsol and RPBE, in our DFT code, 9 runs (119 to 120 atoms): 22 to 62 s each on one H100.", "r²SCAN relaxations in our DFT code, of a guest on the host's site, 4 runs (120 atoms): 98 to 216 s each on 8 vCPUs (AMD EPYC 9755).", "r²SCAN relaxation of an element's crystal in our DFT code, 2 runs (2 to 12 atoms): 8 to 12 s each on 8 vCPUs (AMD EPYC).", "PBEsol relaxation of an element's crystal in our DFT code, 2 runs (2 to 12 atoms): 7 to 8 s each on 8 vCPUs (AMD EPYC).", "RPBE relaxation of an element's crystal in our DFT code, 2 runs (2 to 12 atoms): 7 to 8 s each on 8 vCPUs (AMD EPYC)."]}